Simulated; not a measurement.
{"formula": "BaAu2SiSeS3", "space_group": "P1", "property": "electronic permittivity and Born charges", "method": {"name": "HSE06 perturbation theory, with the ions held, on the structure from r²SCAN+rVV10", "program": "dft", "known_error": "In our tests of HSE06 on 19 crystals without moments, the electronic permittivity was typically 2% from the measured one, and at worst 35% too low."}, "notes": ["The indices and the reflectance, at normal incidence, hold well below the gap and above the vibrations, and the polarisability is by Clausius and Mossotti's relation. A single permittivity is a mean over directions, and the single index and the reflectance follow from the mean electronic permittivity. The principal indices are listed lowest first, and the birefringence is their spread.", "Tensors have x along a and y in the plane of a and b, and a Born tensor is that of the atom at its site's listed position, with a row for each direction of the field. An element's sites are numbered in the structure's order.", "The structure's stability wasn't tested in HSE06.", "The values leave out spin–orbit coupling."], "caution": "Some of these results are doubtful; see the notes after them.", "structure": {"cell": {"a": 6.352, "b": 6.367, "c": 6.447, "alpha": 77.94, "beta": 60.27, "gamma": 61.08}, "sites": [["Ba", "1a", 0, 0, 0], ["Au", "1a", 0.4895, 0.3261, 0.6818], ["Au", "1a", 0.5009, 0.692, 0.3294], ["Si", "1a", 0.9874, 0.5014, 0.5129], ["Se", "1a", 0.3658, 0.4876, 0.1703], ["S", "1a", 0.0194, 0.5103, 0.827], ["S", "1a", 0.6451, 0.8274, 0.5206], ["S", "1a", 0.9611, 0.1812, 0.5011]], "relaxed_in": "r²SCAN+rVV10", "starting_structure": "a calculated one from the Open Quantum Materials Database"}, "values": {"electronic_permittivity": 5.8, "refractive_index": 2.41, "principal_refractive_indices": [2.316, 2.38, 2.525], "birefringence": 0.209, "reflectance_below_the_gap": 0.171, "electronic_polarisability_Å3_per_formula_unit": 29.1, "electronic_permittivity_tensor": [[6.37, 0.01, 0.06], [0.01, 5.41, 0.11], [0.06, 0.11, 5.63]], "born_charges_e": [{"site": "Ba", "mean": 2.92, "tensor": [[2.27, -0.04, -0.01], [-0.04, 3.3, -0.21], [-0.04, -0.2, 3.18]]}, {"site": "Au1", "mean": 0.54, "tensor": [[0.79, -0.07, 0.01], [-0.1, 0.39, 0.27], [-0.04, 0.3, 0.45]]}, {"site": "Au2", "mean": 0.46, "tensor": [[0.74, 0.08, 0.12], [0.07, 0.33, 0.28], [0.17, 0.3, 0.3]]}, {"site": "Si", "mean": 2.68, "tensor": [[3.41, -0.06, 0.01], [-0.06, 2.31, -0.51], [-0.06, -0.53, 2.33]]}, {"site": "Se", "mean": -1.48, "tensor": [[-1.6, 0.18, 0.47], [0.26, -1.27, 0.03], [0.11, 0.03, -1.56]]}, {"site": "S1", "mean": -1.71, "tensor": [[-1.86, -0.12, -0.61], [-0.2, -1.29, 0.06], [-0.22, 0.09, -1.99]]}, {"site": "S2", "mean": -1.68, "tensor": [[-1.88, 0.62, 0.15], [0.24, -1.85, 0.03], [0.21, 0.01, -1.31]]}, {"site": "S3", "mean": -1.72, "tensor": [[-1.87, -0.58, -0.15], [-0.17, -1.9, 0.05], [-0.14, 0.02, -1.39]]}]}, "ground_state": {"method": "r²SCAN+rVV10", "program": "dft", "energy_above_hull_meV_per_atom": 68, "magnetic_order": "none"}, "notes_on_the_results": {"notes": ["Where the gap without exact exchange is narrow or closed, as it is here, HSE06's electronic permittivity can be far off.", "The remaining notes are on the crystal's structure and ground state.", "At its size, the gap in r²SCAN+rVV10 is typically 20 to 40% too narrow, by our tests, and can be under half the real one."]}, "run_times": {"this_property": ["HSE06 single point (8 atoms, 3×3×3 k-mesh): 26 s on 16 vCPUs (Intel Xeon).", "HSE06 DFPT permittivity and Born charges with their ground state (8 atoms, 3×3×3 k-mesh, further k-points of its own for the field's response): 8.7 min on 16 vCPUs (Intel Xeon).", "Together these used 2.4 vCPU-hours."]}}